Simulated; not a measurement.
{"formula": "Ca2GaIrO6", "space_group": "P2_1/c", "property": "orbital make-up of the electronic states", "method": {"name": "r²SCAN, with Löwdin's projections of the states", "program": "our DFT code", "known_error": "In our tests on 61 crystals, our DFT code and VASP agreed within 0.05 eV on a centre and 1 point on a share nine times in ten, but another choice of orbitals often changes a share by 10 to 60% of itself, and typically moves a centre by 0.1 eV, or by 0.3 for an early metal's d and 0.7 for a metal's p."}, "notes": ["Our DFT code projects the states on free atoms' orbitals, made orthogonal by Löwdin's method, and our own script averages over energy, so counts and shares are approximate.", "A shell's centre is the mean energy of the middle 80% of its filled states, over all its element's atoms, and its marks are the means around their 10% and 90% points. Its count includes its share of the bonds, so a formally empty shell has one too.", "What a shell has below the lowest energy that is counted, as in the 2s bands of N, O and F, is left out, so its count can be short.", "Energies are from the valence-band top, and states are counted down to −12 eV, or −17 for Ga 4s. A shell may have gaps between its marks, so its centre is a mean and needn't be a level. Weight in a distant band can pull a mark far out, and the centre too.", "The shares of the highest filled and the lowest empty state are means over any states that are degenerate with them. Those within 0.3 eV can differ, since a flatter band nearby can outweigh that state.", "The rest of the states lies in shells that aren't named, such as most elements' outer s, or in no orbital, as between the atoms. Most metals' empty p shells aren't projected on, so their neighbours' counts and shares take in part of that weight.", "The empty d shell of Ca is projected on for the shares, and not for the counts.", "The d shell of Ca is wide enough to take in part of the neighbours' states, so its weight in the filled states can be too high.", "These states are calculated without spin–orbit coupling, which would split Ir 5d.", "The remaining notes are on the crystal's structure and ground state.", "The magnetic orders were compared without spin–orbit coupling, which is strong on Ir, and can change which is lowest.", "r²SCAN can choose the wrong magnetic order, or give one to a crystal that really has none."], "caution": "The crystal's structure or ground state is in some doubt; see the notes after the results.", "values": {"filled_shells": {"Ga 4s": {"electrons_per_atom": 0.5, "centre_eV": -7.64, "lower_mark_eV": -8.5, "upper_mark_eV": -3.8}, "Ga 4p": {"electrons_per_atom": 0.7, "centre_eV": -5.43, "lower_mark_eV": -7.1, "upper_mark_eV": -2.6}, "Ir 5d": {"electrons_per_atom": 6.4, "centre_eV": -4.5, "lower_mark_eV": -7.1, "upper_mark_eV": -0.4}, "O 2p": {"electrons_per_atom": 5.1, "centre_eV": -3.58, "lower_mark_eV": -6.7, "upper_mark_eV": -1.6}}, "shares_within_0.3_eV_of_the_valence_band_top_percent": {"Ir 5d": 50, "O 2p": 44, "Ca 3d": 2, "Ga 4p": 1, "Ga 4s": 1, "the rest": 2}, "shares_within_0.3_eV_of_the_conduction_band_bottom_percent": {"Ir 5d": 54, "O 2p": 40, "Ca 3d": 2, "Ga 4p": 1, "Ga 4s": 1, "the rest": 2}, "shares_of_the_highest_filled_state_percent": {"Ir 5d": 48, "O 2p": 47, "Ca 3d": 2, "the rest": 2}, "shares_of_the_lowest_empty_state_percent": {"Ir 5d": 57, "O 2p": 35, "Ca 3d": 3, "Ga 4p": 2, "Ga 4s": 1, "the rest": 2}}, "structure": {"cell": {"a": 5.357, "b": 5.471, "c": 9.36, "beta": 125.3}, "sites": [["Ca", "4e", 0.2593, 0.0529, 0.7476], ["Ga", "2a", 0, 0, 0], ["Ir", "2d", 0.5, 0, 0.5], ["O", "4e", 0.1578, 0.0234, 0.247], ["O", "4e", 0.2498, 0.7072, 0.0489], ["O", "4e", 0.3481, 0.21, 0.0431]], "relaxed_in": "r²SCAN", "starting_structure": "a calculated one from the Alexandria database"}, "ground_state": {"method": "r²SCAN", "program": "our DFT code", "energy_above_hull_meV_per_atom": 29, "magnetic_order": "antiferromagnetic"}, "notes_on_the_results": {"notes": ["The remaining notes are on the crystal's structure and ground state.", "The ground state's band edges weren't searched for again with spin–orbit coupling, so its gap with that may be too wide.", "Without a U, the gap in r²SCAN of a compound with moments on an open d shell can be several times too narrow.", "By the formula's charges, its Ir has four 5d electrons, and in an octahedron spin–orbit coupling usually leaves such an ion with no moment (J = 0). So the real crystal may well have no moments on Ir, and no order of them. In our tests K₂OsBr₆ and Ba₂YIrO₆ kept their moments even with the coupling, though both are really non-magnetic (Warzanowski et al., doi:10.1103/PhysRevB.108.125120, 2023; and Hammerath et al., arXiv:1707.06027, 2017)."]}, "run_times": {"this_property": ["Our DFT code, r²SCAN single point with density of states, 2 runs (40 atoms, 72 k-points, 440-point k-mesh for the density of states, spin-polarised): 5.5 to 6.3 min each on 16 vCPUs (AMD EPYC).", "Of these, the runs added for the analysis of the shells (methods run: r²SCAN) used 1.7 vCPU-hours.", "Of these, the runs added for the analysis of the band edges (methods run: r²SCAN) used 89 vCPU-minutes.", "A calculation may also rest on runs that weren't added for it."]}}